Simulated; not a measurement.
{"formula": "RbLi(BH4)2", "space_group": "Cmc2_1", "property": "effective masses", "method": {"name": "r²SCAN without spin–orbit coupling or phonons, as the bare bands' conductivity masses, averaged over each edge's carriers at 300 K", "program": "The DFT code and BoltzTraP2 26.3.1", "known_error": "We have no test on bands as narrow as its holes', whose masses depend strongly on the functional, and whose real carriers often hop as small polarons, while in our tests the electrons' masses of 12 semiconductors were 8% off HSE06's."}, "notes": ["A carrier's mass is the harmonic mean over directions.", "The distance to the next band is the least at one k-point, among the states within 0.1 eV of the edge.", "Coordinates of k are in the reciprocal axes of the conventional cell.", "The remaining notes are on the crystal's structure and ground state.", "The gap in r²SCAN is typically 20 to 30% too narrow, by our tests."], "caution": "The crystal's structure or ground state is in some doubt; see the notes after the results.", "structure": {"cell": {"a": 4.5, "b": 14.2, "c": 7.838}, "sites": [["Rb", "4a", 0, 0.1269, 0], ["Li", "4a", 0, 0.3961, 0.0558], ["B", "4a", 0, 0.1881, 0.5843], ["B", "4a", 0, 0.4845, 0.7778], ["H", "4a", 0, 0.102, 0.5759], ["H", "4a", 0, 0.2218, 0.4412], ["H", "4a", 0, 0.4306, 0.3028], ["H", "4a", 0, 0.4692, 0.6246], ["H", "8b", 0.2191, 0.2133, 0.6648], ["H", "8b", 0.2239, 0.4505, 0.839]], "relaxed_in": "r²SCAN", "starting_structure": "a calculated one from the Materials Cloud three-dimensional crystals database, as copied in the data set Massive Atomic Diversity"}, "values": {"electron_mass_mₑ": 0.63, "electron_masses_by_direction_mₑ": {"along b": 0.48, "along a": 0.54, "along c": 1.2}, "electron_density_of_states_mass_mₑ": 0.68, "effective_density_of_conduction_states_at_300_K_per_cm3": 1.4e+19, "conduction_bottom_at": "zone-boundary point k = (0, 1, 0)", "distance_to_the_next_conduction_band_eV": 0.97, "hole_mass_mₑ": 8.9, "hole_masses_by_direction_mₑ": {"along c": 5.3, "along a": 11, "along b": 16}, "hole_density_of_states_mass_mₑ": 15, "effective_density_of_valence_states_at_300_K_per_cm3": 1.4e+21, "valence_top_at": "near k = (0.5, 0, 0)", "distance_to_the_next_valence_band_eV": 0.0}, "ground_state": {"method": "r²SCAN", "program": "dft", "energy_above_hull_meV_per_atom": 9, "magnetic_order": "none"}, "notes_on_the_results": {"notes": ["The remaining notes are on the crystal's structure and ground state.", "The crystal lies 9 meV per atom above another structure of this formula, one built by analogy with a form of KLiB₂H₈, in space group Pnma."]}, "run_times": {"this_property": ["r²SCAN single point with band energies, 5 runs (24 atoms, 45 k-points): from 10 s (bands at 50 k-points) to 14 s (bands at 320 k-points) on 16 vCPUs (AMD EPYC), summing to 58 s.", "r²SCAN single point with band energies, 2 runs (24 atoms, 45 k-points): 10 s (bands at 1 k-point) and 11 s (bands at 25 k-points) on 4 vCPUs (AMD EPYC).", "BoltzTraP2, band interpolation and Boltzmann transport (24 atoms, 8 bands, 561 irreducible k-points): 17 s on 4 vCPUs (AMD EPYC).", "Together these used 18 vCPU-minutes."]}}